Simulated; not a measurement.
{"subject": "A step of wet etching: the Si–N bond of SiF–NH at a corner of the cage Si₄(NH)₆, whose other corners bear H, attacked in water by water, with 3 further water molecules", "context": "The cluster is a free molecule that stands for one site of silicon nitride, with no lattice to hold it. The etchant is met in rinses and every aqueous bath. Clusters and etchants are crossed systematically, so this needn't be a workable etch, and one step's rate isn't a film's etch rate.", "cluster_smiles": "F[Si:1]12N[SiH]3N[SiH](N[SiH](N3)[NH:2]1)N2", "etchant_smiles": "[OH2:3]", "numbered_atoms": "1 is the centre, 2 leaves it, and 3 or an atom like it attacks. Protons on N, O, S and halogens are free to move, so the names are of the starting forms.", "total_charge": 0, "method": {"search": "A learned potential (OrbMol-v2), with a correction for the solvent that we fitted to DFT, searched at random for the complexes, intermediates and saddles, with protons passing directly or by way of the other molecules. It kept only paths on which the named etchant breaks the named bond, though a water may bind the centre too, and which leave the cluster's other bonds whole. So an attack by another of the molecules, on another bond or on a capping group may be faster. Most of that search ran on a quicker network that we taught to copy the potential, which then refined the lowest. All structures are closed shells, so no path by way of radicals, or of the solid's own electrons and holes, was searched.", "structures_and_vibrations": "B3LYP-D4 in PySCF, in a C-PCM continuum of water with SMD's radii (but at least 2 Å for metals), then converged the lowest candidates, followed each saddle downhill to both its ends by relaxations in short steps, and gave the vibrations, by differences of its forces. Its basis is def2-SVP on H to F, and def2-TZVP on heavier atoms without the main groups' f functions, with diffuse functions on N, chalcogens and halogens. Every structure, vibration and energy here is from DFT or beyond. ", "energies": "Final energies are single points by PySCF, in the def2-TZVPD basis with density fitting, in SMD's continuum of water at 25 °C, with SMD18's radii for Br and I and at least 2 Å for each metal. Elements past Kr have def2's scalar-relativistic core potentials, and there is no other relativity, no spin–orbit coupling and no counterpoise correction. The second continuum is C-PCM, with 1.2 times the van der Waals radii (1.32 Å for H, and at least 2.4 Å for metals) and no surface tensions. The values in a vacuum are on the same structures. There most ions with two or more negative charges don't bind their last electrons, which only the basis holds in. CCSD(T) is a composite estimate of its basis limit in a vacuum, with ωB97M-V's solvation energy added: Hartree–Fock in quadruple zeta, MP2's correlation extrapolated from triple and quadruple zeta (both by PySCF), and Psi4's DLPNO-CCSD(T) less its local MP2 in triple zeta, with its normal cut-offs, but for a tight one on pairs and looser ones on triples. The bases are jun-cc-pV(n+d)Z for H, B to F and Al to Cl, cc-pwCVnZ for the d block, and aug-cc-pwCVnZ less its highest diffuse shell for the heavier p block, with core potentials from Cu on. The d block's outer cores and the heavier p block's d shells are correlated, and other cores are frozen. On 14 small reactions of ours, the local approximation was 0.014 eV (0.6% of their mean size) from canonical CCSD(T) on average, and at most 0.04 eV (3%), and bound every complex a little too weakly.", "charges_and_bond_orders": "Charges, Wiberg's bond orders (both in intrinsic atomic orbitals) and frontier levels are ωB97M-V's in SMD. Atoms are numbered by their lines in that point's own structure, and angles are in degrees.", "free_energies": "A free energy adds to each method's energy the zero-point and thermal terms of a rigid rotor and harmonic oscillator, with Grimme's free-rotor entropy for soft modes, at 1 mol/L. Each state is the lowest arrangement that was found for it, with no symmetry number or entropy of conformers, so values are for one bond. Changes of conformer and of hydrogen bonds, the moves of protons away from an intermediate's centre or within the reactants' and products' complexes, and a metal's uptake of water are all taken to be fast.", "barriers_and_rates": "The barrier is the largest rise in free energy along the path, from the separate reactants, their complex, or any intermediate that is reached before that rise's top. B3LYP-D4, with estimated thermal terms, judges which minima off the path are so reached. But where such a minimum seemed deep enough to raise the barrier, and its way in lay within about 30 kJ/mol of that top, ωB97M-V at 25 °C settles it for all methods. Every method's barrier is along the path that is lowest by ωB97M-V, which needn't be its own lowest. Rates are Eyring's, with no tunnelling or recrossing. The continuum is that of pure water at 25 °C at every temperature, which is a rough stand-in for a hot or concentrated bath, and its own entropy is counted in the energy. Bringing molecules together costs a gas's entropy here, so a barrier from the separate reactants probably grows too fast with temperature, by roughly 15 kJ/mol in 100 K, and these rates give no reliable activation energy."}, "known_errors": "These calculations missed their check against measurements, in every method. On 31 measured rates of molecules in water, ωB97M-V's barriers are 13 kJ/mol (17%) off on average, which is over a hundredfold in rate. It orders 49 of 53 clearly different pairs of molecules' rates rightly, but its differences are about as far off as the measured ones are large. Against 19 etch rates of Si, Ge and their compounds, each taken as one site's barrier, it's 27 kJ/mol (30%) off, and orders only 16 of 21 clear pairs rightly, so it doesn't predict selectivities. Its 22 activation energies are 30 kJ/mol (51%) too low on average. No molecule tested an oxidation, fluoride's attack on Si, or any bond of Si or Ge but Si–O, and nothing tested HfO₂, ZrO₂, a low-k film or any III–V compound but AlN. For Si–N bonds, ωB97M-V's barriers are 38 kJ/mol (40%) too low on average against six etch rates of silicon nitride, and they wrongly make it faster than silica in dilute HF. In our own tests, three new searches in place of the one, with an earlier and less thorough way of following them up, moved 102 barriers by 4 kJ/mol (6%) on average, 13 of them by over 10, and by at most 26. Converging and vibrating the structures again in a triple-zeta basis on every atom moved 21 smaller cases' barriers by 1.2 kJ/mol (1.4%) on average, and by at most 4. The forces leave out the grid's response. Adding it, on a finer grid, moved 34 structures' free energies by 0.3 kJ/mol on average (0.4% of a typical barrier), and by at most 3.", "separate_reactants": {"about": "The zero of every level is the cluster alone at 1 mol/L, and the etchant together with its waters at 13.8 mol/L, which is pure water's 55.3 shared among such clusters, each in the continuum.", "cluster": {"centre": "Si2", "centre's_charge": 1.85, "centre's_neighbours": [{"atoms": "Si2–N10", "group": "NH(Si), which leaves", "length_ang": 1.723, "bond_order": 0.77, "charge": -1.21, "hydrogen_bonds_accepted": 0}, {"atoms": "Si2–F1", "group": "F", "length_ang": 1.61, "bond_order": 0.65, "charge": -0.57, "hydrogen_bonds_accepted": 0, "angle_from_the_leaving_atom": 111}, {"atoms": "Si2–N3", "group": "NH(Si)", "length_ang": 1.723, "bond_order": 0.78, "charge": -1.21, "hydrogen_bonds_accepted": 0, "angle_from_the_leaving_atom": 109}, {"atoms": "Si2–N11", "group": "NH(Si)", "length_ang": 1.724, "bond_order": 0.76, "charge": -1.21, "hydrogen_bonds_accepted": 0, "angle_from_the_leaving_atom": 107}], "highest_filled_eV": -9.376, "lowest_empty_eV": 0.74}, "etchant_with_its_waters": {"molecules": "4 H₂O", "highest_filled_eV": -11.552}}, "mechanism": "associative: the centre takes a new group, and the bond breaks afterwards", "lowest_path_found": [{"point": "the reactants' complex", "molecules": "Si₄H₉N₆F + 4 H₂O", "free_energy_at_25_C_kJ_per_mol": {"ωB97M-V": 14.7, "PBE0-D3(BJ)": 5.4, "r²SCAN-D4": 10.4, "LC-ωPBE-D3(BJ)": 6.8, "ωB97M-V in C-PCM": 27.2}, "energy_without_thermal_terms_by_ωB97M-V_kJ_per_mol": -35.1, "centre": "Si2", "centre's_charge": 1.85, "centre's_neighbours": [{"atoms": "Si2–N10", "group": "NH(Si), which leaves", "length_ang": 1.726, "bond_order": 0.76, "charge": -1.18, "hydrogen_bonds_accepted": 1}, {"atoms": "Si2–F1", "group": "F", "length_ang": 1.603, "bond_order": 0.66, "charge": -0.56, "hydrogen_bonds_accepted": 0, "angle_from_the_leaving_atom": 111}, {"atoms": "Si2–N3", "group": "NH(Si)", "length_ang": 1.732, "bond_order": 0.73, "charge": -1.18, "hydrogen_bonds_accepted": 1, "angle_from_the_leaving_atom": 107}, {"atoms": "Si2–N11", "group": "NH(Si)", "length_ang": 1.713, "bond_order": 0.79, "charge": -1.2, "hydrogen_bonds_accepted": 0, "angle_from_the_leaving_atom": 110}]}, {"point": "saddle 1", "what": "Between the two ends of its descents, Si2–O12 forms, H25 moves from O12 to O13, H27 moves from O13 to O14 and H29 moves from O14 to N11.", "unstable_mode_per_cm": "569i", "that_mode_mostly_changes": ["O12–H25", "O13–H25"], "free_energy_at_25_C_kJ_per_mol": {"ωB97M-V": 76.7, "PBE0-D3(BJ)": 68.4, "r²SCAN-D4": 61.5, "LC-ωPBE-D3(BJ)": 68.9, "ωB97M-V in C-PCM": 89.0}, "energy_without_thermal_terms_by_ωB97M-V_kJ_per_mol": 28.6, "centre": "Si2", "centre's_charge": 1.77, "centre's_neighbours": [{"atoms": "Si2–N10", "group": "NH(Si), which leaves", "length_ang": 1.813, "bond_order": 0.65, "charge": -1.21, "hydrogen_bonds_accepted": 0}, {"atoms": "Si2–F1", "group": "F", "length_ang": 1.76, "bond_order": 0.47, "charge": -0.66, "hydrogen_bonds_accepted": 0, "angle_from_the_leaving_atom": 168}, {"atoms": "Si2–N3", "group": "NH(Si)", "length_ang": 1.786, "bond_order": 0.7, "charge": -1.16, "hydrogen_bonds_accepted": 1, "angle_from_the_leaving_atom": 95}, {"atoms": "Si2–N11", "group": "NH(Si)", "length_ang": 1.786, "bond_order": 0.67, "charge": -1.17, "hydrogen_bonds_accepted": 1, "angle_from_the_leaving_atom": 98}, {"atoms": "Si2–O12", "group": "OH", "length_ang": 1.781, "bond_order": 0.56, "charge": -0.75, "hydrogen_bonds_accepted": 1, "angle_from_the_leaving_atom": 87}], "other_changing_bonds": [{"atoms": "O12–H25", "length_ang": 1.218, "bond_order": 0.41}, {"atoms": "O13–H25", "length_ang": 1.199, "bond_order": 0.43}, {"atoms": "O13–H27", "length_ang": 1.022, "bond_order": 0.66}, {"atoms": "O14–H27", "length_ang": 1.575, "bond_order": 0.17}]}, {"point": "intermediate 1", "what": "an adduct", "molecules": "Si₄H₁₁N₆OF + 3 H₂O", "free_energy_at_25_C_kJ_per_mol": {"ωB97M-V": -30.2, "PBE0-D3(BJ)": -32.7, "r²SCAN-D4": -35.2, "LC-ωPBE-D3(BJ)": -38.8, "ωB97M-V in C-PCM": -14.8}, "energy_without_thermal_terms_by_ωB97M-V_kJ_per_mol": -87.5, "note": "It's the same molecule as intermediate 2, but for its conformer and any protons away from the centre, with a like group named as the one that leaves. So no saddle need be crossed between them.", "centre": "Si2", "centre's_charge": 1.81, "centre's_neighbours": [{"atoms": "Si2–N10", "group": "NH(Si), which leaves", "length_ang": 1.758, "bond_order": 0.71, "charge": -1.18, "hydrogen_bonds_accepted": 1}, {"atoms": "Si2–F1", "group": "F", "length_ang": 1.707, "bond_order": 0.51, "charge": -0.64, "hydrogen_bonds_accepted": 0, "angle_from_the_leaving_atom": 94}, {"atoms": "Si2–N3", "group": "NH₂(Si)", "length_ang": 2.092, "bond_order": 0.37, "charge": -0.95, "hydrogen_bonds_accepted": 0, "angle_from_the_leaving_atom": 90}, {"atoms": "Si2–N11", "group": "NH(Si)", "length_ang": 1.761, "bond_order": 0.71, "charge": -1.18, "hydrogen_bonds_accepted": 1, "angle_from_the_leaving_atom": 115}, {"atoms": "Si2–O14", "group": "OH", "length_ang": 1.677, "bond_order": 0.72, "charge": -0.87, "hydrogen_bonds_accepted": 1, "angle_from_the_leaving_atom": 121}]}, {"point": "intermediate 2", "what": "an adduct", "molecules": "Si₄H₁₁N₆OF + 3 H₂O", "free_energy_at_25_C_kJ_per_mol": {"ωB97M-V": -29.3, "PBE0-D3(BJ)": -31.8, "r²SCAN-D4": -34.2, "LC-ωPBE-D3(BJ)": -37.9, "ωB97M-V in C-PCM": -12.4}, "energy_without_thermal_terms_by_ωB97M-V_kJ_per_mol": -87.6, "note": "It's the same molecule as intermediate 1, but for its conformer and any protons away from the centre, with a like group named as the one that leaves. So no saddle need be crossed between them.", "centre": "Si2", "centre's_charge": 1.81, "centre's_neighbours": [{"atoms": "Si2–N10", "group": "NH₂(Si), which leaves", "length_ang": 2.09, "bond_order": 0.37, "charge": -0.95, "hydrogen_bonds_accepted": 0}, {"atoms": "Si2–F1", "group": "F", "length_ang": 1.707, "bond_order": 0.51, "charge": -0.64, "hydrogen_bonds_accepted": 0, "angle_from_the_leaving_atom": 173}, {"atoms": "Si2–N3", "group": "NH(Si)", "length_ang": 1.758, "bond_order": 0.71, "charge": -1.18, "hydrogen_bonds_accepted": 1, "angle_from_the_leaving_atom": 90}, {"atoms": "Si2–N11", "group": "NH(Si)", "length_ang": 1.761, "bond_order": 0.71, "charge": -1.18, "hydrogen_bonds_accepted": 1, "angle_from_the_leaving_atom": 89}, {"atoms": "Si2–O14", "group": "OH", "length_ang": 1.677, "bond_order": 0.72, "charge": -0.87, "hydrogen_bonds_accepted": 1, "angle_from_the_leaving_atom": 82}]}, {"point": "saddle 2", "what": "Between the two ends of its descents, Si2–N10 breaks.", "unstable_mode_per_cm": "141i", "that_mode_mostly_changes": ["Si2–N10"], "free_energy_at_25_C_kJ_per_mol": {"ωB97M-V": -25.6, "PBE0-D3(BJ)": -25.5, "r²SCAN-D4": -30.4, "LC-ωPBE-D3(BJ)": -26.9, "ωB97M-V in C-PCM": -16.2}, "energy_without_thermal_terms_by_ωB97M-V_kJ_per_mol": -83.7, "centre": "Si2", "centre's_charge": 1.85, "centre's_neighbours": [{"atoms": "Si2–N10", "group": "NH₂(Si), which leaves", "length_ang": 2.476, "bond_order": 0.18, "charge": -0.99, "hydrogen_bonds_accepted": 0}, {"atoms": "Si2–F1", "group": "F", "length_ang": 1.663, "bond_order": 0.56, "charge": -0.62, "hydrogen_bonds_accepted": 0, "angle_from_the_leaving_atom": 172}, {"atoms": "Si2–N3", "group": "NH(Si)", "length_ang": 1.719, "bond_order": 0.78, "charge": -1.2, "hydrogen_bonds_accepted": 0, "angle_from_the_leaving_atom": 85}, {"atoms": "Si2–N11", "group": "NH(Si)", "length_ang": 1.739, "bond_order": 0.74, "charge": -1.18, "hydrogen_bonds_accepted": 1, "angle_from_the_leaving_atom": 83}, {"atoms": "Si2–O14", "group": "OH", "length_ang": 1.664, "bond_order": 0.72, "charge": -0.87, "hydrogen_bonds_accepted": 1, "angle_from_the_leaving_atom": 77}]}, {"point": "the products' complex", "molecules": "Si₄H₁₁N₆OF + 3 H₂O", "free_energy_at_25_C_kJ_per_mol": {"ωB97M-V": -98.1, "PBE0-D3(BJ)": -102.6, "r²SCAN-D4": -110.7, "LC-ωPBE-D3(BJ)": -99.0, "ωB97M-V in C-PCM": -92.8}, "energy_without_thermal_terms_by_ωB97M-V_kJ_per_mol": -148.0, "centre": "Si2", "centre's_charge": 1.89, "centre's_neighbours": [{"atoms": "Si2–N10", "group": "NH₂(Si), which leaves", "length_ang": 5.507, "bond_order": 0, "charge": -1.01, "hydrogen_bonds_accepted": 1}, {"atoms": "Si2–F1", "group": "F", "length_ang": 1.628, "bond_order": 0.6, "charge": -0.6, "hydrogen_bonds_accepted": 0}, {"atoms": "Si2–N3", "group": "NH(Si)", "length_ang": 1.711, "bond_order": 0.79, "charge": -1.21, "hydrogen_bonds_accepted": 0}, {"atoms": "Si2–N11", "group": "NH(Si)", "length_ang": 1.708, "bond_order": 0.79, "charge": -1.21, "hydrogen_bonds_accepted": 0}, {"atoms": "Si2–O15", "group": "OH", "length_ang": 1.63, "bond_order": 0.79, "charge": -0.94, "hydrogen_bonds_accepted": 0}]}], "barrier": {"at_25_C_kJ_per_mol": {"ωB97M-V": 76.7, "PBE0-D3(BJ)": 68.4, "r²SCAN-D4": 61.5, "LC-ωPBE-D3(BJ)": 68.9, "ωB97M-V in C-PCM": 89.0}, "range_over_the_methods_kJ_per_mol": 27.5, "that_range_as_percent_of_ωB97M-V's_barrier": 36, "by_ωB97M-V_it_runs": "from the separate reactants to saddle 1", "its_parts_by_ωB97M-V_kJ_per_mol": {"energy_in_a_vacuum": 64.5, "the_continuum": -35.9, "zero_point_energy": 0.6, "thermal_enthalpy": -2.2, "minus_T_times_entropy": 49.6}, "the_same_rise_by_the_structures'_B3LYP-D4_kJ_per_mol": 72.4}, "rates": [{"celsius": 25, "barrier_by_ωB97M-V_kJ_per_mol": 76.7, "log10_of_the_rate_per_second_in_pure_water": {"ωB97M-V": -0.6, "PBE0-D3(BJ)": 0.8, "r²SCAN-D4": 2.0, "LC-ωPBE-D3(BJ)": 0.7, "ωB97M-V in C-PCM": -2.8}}, {"celsius": 80, "barrier_by_ωB97M-V_kJ_per_mol": 86.7, "log10_of_the_rate_per_second_in_pure_water": {"ωB97M-V": 0.0, "PBE0-D3(BJ)": 1.3, "r²SCAN-D4": 2.3, "LC-ωPBE-D3(BJ)": 1.2, "ωB97M-V in C-PCM": -1.8}}, {"celsius": 160, "barrier_by_ωB97M-V_kJ_per_mol": 101.5, "log10_of_the_rate_per_second_in_pure_water": {"ωB97M-V": 0.7, "PBE0-D3(BJ)": 1.7, "r²SCAN-D4": 2.5, "LC-ωPBE-D3(BJ)": 1.7, "ωB97M-V in C-PCM": -0.8}}], "another_path": {"mechanism": "associative: the centre takes a new group, and the bond breaks afterwards", "points": ["the reactants' complex", {"point": "saddle 3", "what": "Between the two ends of its descents, Si2–O15 forms.", "unstable_mode_per_cm": "88i", "that_mode_mostly_changes": ["Si2–O15"], "free_energy_at_25_C_kJ_per_mol": {"ωB97M-V": 80.2, "PBE0-D3(BJ)": 74.6, "r²SCAN-D4": 70.6, "LC-ωPBE-D3(BJ)": 77.1, "ωB97M-V in C-PCM": 84.9}, "energy_without_thermal_terms_by_ωB97M-V_kJ_per_mol": 18.5, "centre": "Si2", "centre's_charge": 1.78, "centre's_neighbours": [{"atoms": "Si2–N10", "group": "NH(Si), which leaves", "length_ang": 1.789, "bond_order": 0.69, "charge": -1.16, "hydrogen_bonds_accepted": 1}, {"atoms": "Si2–F1", "group": "F", "length_ang": 1.686, "bond_order": 0.55, "charge": -0.61, "hydrogen_bonds_accepted": 0, "angle_from_the_leaving_atom": 152}, {"atoms": "Si2–N3", "group": "NH(Si)", "length_ang": 1.744, "bond_order": 0.73, "charge": -1.2, "hydrogen_bonds_accepted": 0, "angle_from_the_leaving_atom": 103}, {"atoms": "Si2–N11", "group": "NH(Si)", "length_ang": 1.801, "bond_order": 0.67, "charge": -1.16, "hydrogen_bonds_accepted": 1, "angle_from_the_leaving_atom": 96}, {"atoms": "Si2–O15", "group": "OH₂", "length_ang": 1.984, "bond_order": 0.39, "charge": -0.69, "hydrogen_bonds_accepted": 0, "angle_from_the_leaving_atom": 82}]}, {"point": "intermediate 3", "what": "an adduct", "molecules": "Si₄H₁₁N₆OF + 3 H₂O", "free_energy_at_25_C_kJ_per_mol": {"ωB97M-V": 71.0, "PBE0-D3(BJ)": 63.4, "r²SCAN-D4": 57.6, "LC-ωPBE-D3(BJ)": 65.1, "ωB97M-V in C-PCM": 76.9}, "energy_without_thermal_terms_by_ωB97M-V_kJ_per_mol": 11.3, "centre": "Si2", "centre's_charge": 1.79, "centre's_neighbours": [{"atoms": "Si2–N10", "group": "NH(Si), which leaves", "length_ang": 1.831, "bond_order": 0.61, "charge": -1.17, "hydrogen_bonds_accepted": 1}, {"atoms": "Si2–F1", "group": "F", "length_ang": 1.742, "bond_order": 0.48, "charge": -0.66, "hydrogen_bonds_accepted": 0, "angle_from_the_leaving_atom": 167}, {"atoms": "Si2–N3", "group": "NH(Si)", "length_ang": 1.759, "bond_order": 0.73, "charge": -1.19, "hydrogen_bonds_accepted": 0, "angle_from_the_leaving_atom": 97}, {"atoms": "Si2–N11", "group": "NH(Si)", "length_ang": 1.777, "bond_order": 0.69, "charge": -1.17, "hydrogen_bonds_accepted": 1, "angle_from_the_leaving_atom": 96}, {"atoms": "Si2–O15", "group": "OH₂", "length_ang": 1.807, "bond_order": 0.52, "charge": -0.69, "hydrogen_bonds_accepted": 0, "angle_from_the_leaving_atom": 86}]}, {"point": "saddle 4", "what": "Between the two ends of its descents, H23 moves from O12 to O14, H25 moves from O15 to O12 and H30 moves from O14 to N10.", "unstable_mode_per_cm": "450i", "that_mode_mostly_changes": ["O12–H25", "O15–H25"], "free_energy_at_25_C_kJ_per_mol": {"ωB97M-V": 71.3, "PBE0-D3(BJ)": 60.6, "r²SCAN-D4": 53.2, "LC-ωPBE-D3(BJ)": 63.8, "ωB97M-V in C-PCM": 77.3}, "energy_without_thermal_terms_by_ωB97M-V_kJ_per_mol": 15.7, "centre": "Si2", "centre's_charge": 1.78, "centre's_neighbours": [{"atoms": "Si2–N10", "group": "NH(Si), which leaves", "length_ang": 1.843, "bond_order": 0.6, "charge": -1.17, "hydrogen_bonds_accepted": 1}, {"atoms": "Si2–F1", "group": "F", "length_ang": 1.758, "bond_order": 0.47, "charge": -0.66, "hydrogen_bonds_accepted": 0, "angle_from_the_leaving_atom": 169}, {"atoms": "Si2–N3", "group": "NH(Si)", "length_ang": 1.762, "bond_order": 0.73, "charge": -1.19, "hydrogen_bonds_accepted": 0, "angle_from_the_leaving_atom": 96}, {"atoms": "Si2–N11", "group": "NH(Si)", "length_ang": 1.78, "bond_order": 0.69, "charge": -1.17, "hydrogen_bonds_accepted": 1, "angle_from_the_leaving_atom": 95}, {"atoms": "Si2–O15", "group": "OH₂", "length_ang": 1.772, "bond_order": 0.56, "charge": -0.73, "hydrogen_bonds_accepted": 0, "angle_from_the_leaving_atom": 87}], "other_changing_bonds": [{"atoms": "O12–H23", "length_ang": 1.021, "bond_order": 0.67}, {"atoms": "O12–H25", "length_ang": 1.247, "bond_order": 0.38}, {"atoms": "O14–H23", "length_ang": 1.579, "bond_order": 0.17}, {"atoms": "O15–H25", "length_ang": 1.171, "bond_order": 0.45}]}, "intermediate 2", "saddle 2", "the products' complex"], "barrier_at_25_C_kJ_per_mol": {"ωB97M-V": 80.2, "PBE0-D3(BJ)": 74.6, "r²SCAN-D4": 70.6, "LC-ωPBE-D3(BJ)": 77.1, "ωB97M-V in C-PCM": 84.9}}, "net_reaction": {"about": "That bond's reaction with the neutral reagent, between separate molecules in the continuum with no explicit water, each at 1 mol/L but for water, which is pure. Against eight measured equilibria, ωB97M-V's net reactions are 28 kJ/mol (109%) too favourable for the four in which HF replaces a borate's OH, and 6 (47%) off on average for the rest.", "smiles": "F[Si]12N[SiH]3N[SiH](N[SiH](N3)N1)N2 + O >> N[SiH]1N[SiH]2N[SiH](N1)N[Si](O)(F)N2", "free_energy_at_25_C_kJ_per_mol": {"ωB97M-V": -88.1, "PBE0-D3(BJ)": -91.2, "r²SCAN-D4": -98.9, "LC-ωPBE-D3(BJ)": -86.7, "CCSD(T)": -89.2, "ωB97M-V in C-PCM": -91.0}, "energy_without_thermal_terms_by_ωB97M-V_kJ_per_mol": -118.8}, "other_saddles_or_held_points": {"about": "These are the structures' own B3LYP-D4 energies, with no thermal terms, above the reactants' complex. None is on the paths above.", "list": [{"between": ["the products' complex", "an adduct"], "is_a_saddle": true, "energy_kJ_per_mol": 38.5, "changing_bonds_ang": ["Si–N 2.01", "N–H 1.24", "O–H 1.28"]}, {"between": ["intermediate 3", "intermediate 1"], "is_a_saddle": true, "energy_kJ_per_mol": 75.4, "changing_bonds_ang": ["O–H 1.18", "O–H 1.24", "O–H 1.60"]}, {"between": ["the reactants' complex", "intermediate 2"], "is_a_saddle": true, "energy_kJ_per_mol": 83.5, "changing_bonds_ang": ["N–H 1.60", "O–H 1.04", "O–H 1.26", "O–H 1.18"]}, {"between": ["the reactants' complex", "an adduct"], "is_a_saddle": true, "energy_kJ_per_mol": 84.9, "changing_bonds_ang": ["Si–O 2.60"]}, {"between": ["the reactants' complex", "the products' complex"], "is_a_saddle": true, "energy_kJ_per_mol": 86.6, "changing_bonds_ang": ["Si–O 1.82", "N–H 1.65", "O–H 1.28", "O–H 1.14", "O–H 1.04"]}, {"between": ["the reactants' complex", "a side reaction's product"], "is_a_saddle": true, "energy_kJ_per_mol": 90.6, "changing_bonds_ang": ["Si–O 2.68"]}]}, "starts_in_the_search": 8908, "series": ["SiR with three bridges to the cage Si₄(NH)₆, in which what changes is the group R on the centre", "SiF–NH at a corner of the cage Si₄(NH)₆, whose other corners bear H with each etchant"], "structures_ang": {"the separate cluster": ["F -3.182 -0.914 0.472", "Si -1.645 -0.491 0.247", "N -1.449 1.211 0.435", "Si 0.210 1.754 0.181", "N 0.699 1.218 -1.409", "Si 0.542 -0.492 -1.682", "N 1.494 -1.268 -0.445", "Si 1.072 -0.870 1.192", "N 1.202 0.872 1.303", "N -0.619 -1.300 1.371", "N -1.114 -0.940 -1.330", "H -2.144 1.780 -0.058", "H 0.301 3.217 0.324", "H 0.364 1.815 -2.169", "H 0.946 -0.889 -3.042", "H 2.503 -1.236 -0.612", "H 1.910 -1.532 2.207", "H 1.172 1.246 2.256", "H -0.931 -1.275 2.346", "H -1.331 -1.907 -1.588"], "the reactants' complex": ["F -2.048 1.172 2.046", "Si -0.787 0.900 1.094", "N -1.143 -0.375 -0.024", "Si 0.163 -0.724 -1.138", "N 0.536 0.779 -1.942", "Si 1.006 2.091 -0.876", "N 2.327 1.512 0.094", "Si 2.007 0.076 1.028", "N 1.511 -1.166 -0.100", "N 0.576 0.380 2.014", "N -0.377 2.290 0.179", "O -3.545 0.404 -1.430", "O 0.736 -3.605 1.203", "O -1.883 1.729 -3.285", "O -0.263 -2.089 3.346", "H -1.480 -1.232 0.428", "H -0.152 -1.802 -2.086", "H 1.161 0.645 -2.744", "H 1.331 3.320 -1.614", "H 2.878 2.234 0.565", "H 3.159 -0.307 1.857", "H 2.310 -1.537 -0.626", "H 0.796 0.980 2.816", "H -1.168 2.773 -0.258", "H -3.969 -0.398 -1.771", "H -2.741 0.084 -0.954", "H 1.540 -4.118 1.377", "H 1.050 -2.780 0.756", "H -1.043 1.419 -2.878", "H -2.566 1.308 -2.720", "H 0.017 -1.229 2.963", "H 0.062 -2.735 2.681"], "saddle 1": ["F -0.199 2.713 -0.447", "Si -0.219 1.040 0.100", "N 1.417 1.305 0.765", "Si 2.640 0.119 0.391", "N 2.572 -0.183 -1.324", "Si 1.051 -0.768 -1.946", "N 0.696 -2.208 -1.042", "Si 0.588 -1.890 0.680", "N 2.182 -1.369 1.161", "N -0.463 -0.548 0.939", "N -0.168 0.436 -1.580", "O -1.831 1.509 0.697", "O -3.753 0.164 0.128", "O -2.630 -0.813 -1.981", "O 1.127 1.322 3.571", "H 1.739 2.244 0.522", "H 3.977 0.583 0.811", "H 3.381 -0.701 -1.679", "H 1.117 -1.017 -3.400", "H -0.079 -2.770 -1.402", "H 0.134 -3.095 1.405", "H 2.305 -1.369 2.177", "H -1.441 -0.839 0.960", "H -0.127 1.213 -2.245", "H -2.812 0.822 0.473", "H -2.056 2.423 0.456", "H -3.422 -0.294 -0.723", "H -3.925 -0.533 0.784", "H -1.736 -0.360 -1.896", "H -3.007 -0.489 -2.813", "H 1.705 2.036 3.878", "H 1.237 1.320 2.581"], "intermediate 1": ["F 2.606 1.463 -0.484", "Si 1.314 0.434 -0.055", "N -0.105 -1.003 0.491", "Si -1.863 -0.588 0.557", "N -2.204 -0.030 -1.033", "Si -1.172 1.259 -1.583", "N -1.285 2.498 -0.369", "Si -0.879 2.059 1.264", "N -1.926 0.725 1.663", "N 0.760 1.461 1.260", "N 0.468 0.654 -1.583", "O 2.018 -3.265 -1.227", "O 0.997 -0.056 3.692", "O 2.370 -0.841 0.217", "O 0.279 -1.868 -2.930", "H 0.061 -1.779 -0.161", "H -2.659 -1.756 0.966", "H -2.453 -0.751 -1.714", "H -1.549 1.738 -2.924", "H -2.143 3.053 -0.436", "H -1.025 3.179 2.208", "H -1.997 0.471 2.651", "H 1.432 2.219 1.409", "H 1.059 1.191 -2.224", "H 1.392 -2.873 -1.877", "H -0.636 -2.156 -2.792", "H 0.229 -1.342 1.400", "H 0.915 0.471 2.859", "H 2.230 -2.503 -0.651", "H 3.298 -0.595 0.088", "H 0.132 -0.481 3.791", "H 0.336 -0.989 -2.474"], "intermediate 2": ["F 1.606 -2.313 1.096", "Si 0.453 -1.189 0.530", "N 0.747 -1.544 -1.167", "Si 1.221 -0.264 -2.255", "N 2.344 0.758 -1.407", "Si 1.803 1.487 0.075", "N 0.370 2.384 -0.342", "Si -0.841 1.463 -1.142", "N -0.181 0.726 -2.547", "N -1.121 0.070 -0.024", "N 1.320 0.207 1.162", "O -1.681 -2.626 -2.258", "O -2.242 -0.471 3.314", "O -0.768 -1.957 1.385", "O -0.303 1.549 3.102", "H 1.377 -2.347 -1.243", "H 1.779 -0.815 -3.501", "H 2.837 1.414 -2.021", "H 2.828 2.340 0.699", "H 0.032 3.068 0.338", "H -2.093 2.198 -1.380", "H -0.859 0.383 -3.231", "H -1.825 -0.572 -0.405", "H 2.110 -0.113 1.729", "H -0.847 -2.249 -1.885", "H -2.255 -1.857 -2.387", "H -1.829 -1.081 2.670", "H 0.270 1.091 2.434", "H -0.460 -2.747 1.855", "H -1.626 0.296 3.308", "H -1.510 0.395 0.868", "H -0.658 2.318 2.631"], "saddle 2": ["F -0.140 -3.316 0.572", "Si -0.507 -1.717 0.301", "N -1.364 -1.831 -1.185", "Si -0.897 -0.975 -2.621", "N 0.849 -0.962 -2.640", "Si 1.620 -0.211 -1.271", "N 1.034 1.439 -1.163", "Si -0.697 1.587 -1.196", "N -1.374 0.697 -2.513", "N -1.125 0.680 0.240", "N 1.102 -1.072 0.155", "O -0.874 0.350 3.733", "O 1.710 0.347 2.646", "O -1.351 -1.499 1.718", "O 1.979 2.748 1.259", "H -1.753 -2.761 -1.351", "H -1.482 -1.623 -3.808", "H 1.234 -0.641 -3.533", "H 3.087 -0.228 -1.387", "H 1.513 2.065 -1.818", "H -1.129 2.998 -1.226", "H -2.337 0.925 -2.771", "H -2.130 0.565 0.383", "H 1.782 -1.804 0.387", "H -1.356 1.171 3.549", "H 0.840 0.404 3.101", "H -0.725 1.031 1.113", "H 1.505 -0.115 1.800", "H -1.146 -0.269 3.019", "H -1.466 -2.316 2.229", "H 1.931 1.977 1.869", "H 1.669 2.357 0.410"], "the products' complex": ["F 1.605 -2.192 -3.335", "Si 0.750 -1.431 -2.178", "N 1.617 -0.103 -1.535", "Si 2.343 0.134 0.025", "N 2.375 -1.417 0.789", "Si 0.862 -2.256 0.735", "N -0.219 -1.093 1.415", "Si 0.131 0.474 2.045", "N 1.336 1.178 1.000", "N -1.323 1.425 2.049", "N 0.465 -2.558 -0.927", "O -0.153 2.690 -0.972", "O -3.377 0.237 0.522", "O -2.060 0.885 -1.837", "O -0.553 -0.941 -3.026", "H -3.425 -0.710 0.724", "H 3.682 0.743 -0.083", "H 3.215 -1.980 0.649", "H 0.889 -3.553 1.439", "H -1.211 -1.277 1.265", "H 0.633 0.406 3.439", "H 1.833 1.973 1.412", "H -1.312 2.269 1.475", "H 0.024 -3.443 -1.175", "H 0.363 2.203 -0.284", "H -1.161 -0.286 -2.571", "H 1.523 0.746 -2.098", "H -2.678 0.598 1.132", "H -1.414 1.557 -1.511", "H -2.548 0.591 -1.031", "H -0.504 3.471 -0.518", "H -1.706 1.662 2.966"], "saddle 3": ["F -1.038 -1.215 -2.258", "Si -0.538 -0.089 -1.107", "N -1.797 1.112 -1.225", "Si -2.344 1.825 0.257", "N -2.833 0.517 1.321", "Si -1.570 -0.620 1.706", "N -0.249 0.273 2.407", "Si 0.347 1.514 1.349", "N -0.954 2.604 0.977", "N 0.737 0.747 -0.170", "N -0.978 -1.255 0.193", "O 3.060 -0.499 -2.476", "O 1.082 -3.113 0.629", "O 2.874 -1.039 0.160", "O 0.637 0.389 -2.631", "H -2.565 0.844 -1.844", "H -3.458 2.774 0.065", "H -3.392 0.814 2.125", "H -2.046 -1.692 2.602", "H 0.474 -0.300 2.850", "H 1.518 2.209 1.918", "H -1.194 3.266 1.720", "H 3.740 0.181 -2.594", "H -1.643 -1.930 -0.194", "H 1.615 0.085 -2.583", "H 3.117 -0.772 -1.518", "H 0.344 -2.448 0.518", "H 1.207 1.433 -0.766", "H 2.128 -0.380 0.140", "H 2.401 -1.882 0.347", "H 1.026 -3.398 1.554", "H 0.295 0.044 -3.473"], "intermediate 3": ["F -1.553 -0.950 -2.348", "Si -0.617 -0.048 -1.189", "N -1.778 1.272 -1.219", "Si -2.312 1.895 0.307", "N -2.777 0.514 1.291", "Si -1.513 -0.643 1.609", "N -0.181 0.226 2.313", "Si 0.372 1.538 1.308", "N -0.936 2.655 1.066", "N 0.682 0.836 -0.248", "N -0.964 -1.260 0.064", "O 3.097 -0.442 -2.306", "O 1.172 -3.045 0.474", "O 2.850 -0.844 0.293", "O 0.628 -0.232 -2.486", "H -2.572 1.066 -1.829", "H -3.448 2.829 0.181", "H -3.328 0.759 2.118", "H -1.980 -1.744 2.475", "H 0.563 -0.359 2.702", "H 1.565 2.190 1.885", "H -1.173 3.243 1.869", "H 3.571 0.393 -2.452", "H -1.636 -1.936 -0.308", "H 1.689 -0.261 -2.398", "H 3.190 -0.646 -1.328", "H 0.405 -2.415 0.359", "H 1.110 1.535 -0.864", "H 2.066 -0.234 0.164", "H 2.417 -1.719 0.418", "H 1.044 -3.440 1.349", "H 0.345 -0.734 -3.269"], "saddle 4": ["F -1.621 -0.518 -2.373", "Si -0.640 0.201 -1.103", "N -1.865 1.438 -0.829", "Si -2.382 1.705 0.801", "N -2.743 0.129 1.493", "Si -1.410 -0.992 1.542", "N -0.106 -0.207 2.384", "Si 0.346 1.310 1.653", "N -1.026 2.376 1.673", "N 0.643 0.956 -0.017", "N -0.874 -1.254 -0.104", "O 2.943 0.208 -2.387", "O 1.376 -2.918 0.051", "O 2.915 -0.629 0.043", "O 0.530 0.349 -2.426", "H -2.667 1.316 -1.450", "H -3.570 2.578 0.891", "H -3.277 0.170 2.366", "H -1.793 -2.270 2.177", "H 0.679 -0.813 2.633", "H 1.519 1.900 2.332", "H -1.270 2.768 2.586", "H 3.103 -0.203 -1.466", "H -1.516 -1.886 -0.589", "H 1.700 0.297 -2.417", "H 3.232 -0.446 -3.045", "H 1.383 -3.457 -0.754", "H 1.001 1.792 -0.490", "H 2.533 -1.538 0.041", "H 2.091 -0.053 0.099", "H 0.569 -2.334 -0.034", "H 0.196 0.024 -3.278"]}, "run_times": ["search by a learned potential (OrbMol-v2) plus a model of solvation (32 atoms): 1,099 s on 32 vCPUs (AMD EPYC).", "convergence of saddles, with the descents to their ends, by B3LYP-D4 in C-PCM water, in PySCF, 8 runs (32 atoms): 687 to 2,682 s each on 16 vCPUs (AMD EPYC).", "relaxation of the lowest candidates by B3LYP-D4 in C-PCM water, in PySCF, 6 runs (32 atoms): 56 to 715 s each on 16 vCPUs (AMD EPYC, Intel Xeon).", "vibrations by B3LYP-D4 in C-PCM water, in PySCF, 9 runs (32 atoms): 914 to 1,370 s each on 32 vCPUs (AMD EPYC, Intel Xeon).", "def2-TZVPD single points in PySCF, in four functionals in SMD water, and in ωB97M-V also in C-PCM and a vacuum, 12 runs (32 atoms): 880 to 1,300 s each on 8 vCPUs (AMD EPYC, Intel Xeon).", "search by a learned potential (OrbMol-v2) plus a model of solvation, 4 runs (12 to 23 atoms): 147 to 409 s each on 16 vCPUs (AMD EPYC).", "relaxation of the lowest candidates by B3LYP-D4 in C-PCM water, in PySCF, 2 runs (20 to 23 atoms): 227 to 390 s each on 8 vCPUs (AMD EPYC, Intel Xeon).", "vibrations by B3LYP-D4 in C-PCM water, in PySCF, 2 runs (20 to 23 atoms): 473 to 511 s each on 16 vCPUs (AMD EPYC).", "relaxation of the lowest candidates by B3LYP-D4 in C-PCM water, in PySCF, 2 runs (3 to 12 atoms): 17 to 133 s each on 4 vCPUs (AMD EPYC).", "vibrations by B3LYP-D4 in C-PCM water, in PySCF, 2 runs (3 to 12 atoms): 7 to 235 s each on 4 vCPUs (AMD EPYC, Intel Xeon).", "search by a learned potential (OrbMol-v2) plus a model of solvation (3 atoms): 10 s on 4 vCPUs (AMD EPYC).", "def2-TZVPD single points in PySCF, in four functionals in SMD water, and in ωB97M-V also in C-PCM and a vacuum, 4 runs (3 to 23 atoms): 18 to 874 s each on 4 vCPUs (AMD EPYC)."]}